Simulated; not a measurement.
{"formula": "SbAt3Cl8", "space_group": "P-1", "property": "Mössbauer parameters", "of": {"nucleus": "121Sb"}, "method": {"name": "r²SCAN+rVV10", "program": "dft", "known_error": "In our tests its isomer shifts missed 16 measured ones by 0.5 mm/s on average, and its quadrupole couplings missed 83 measured ones of various elements, three of them Sb's, by 10% in the median."}, "notes": ["The parameters are for atoms at rest. Velocities are for the γ ray of 37.13 keV. The coupling is eQVzz, for the ground level's tabulated quadrupole moment Q of −543 mb (Stone, IAEA, INDC(NDS)-0833, 2021).", "The isomer shift is against InSb, from the density at the nucleus by a straight line that is fitted to the measured shifts of 16 sites. In our tests that line put InSb itself at +0.47 mm/s, and not at zero. How well it ranks similar crystals hasn't been tested.", "Spin–orbit coupling is left out, which can move the gradients at and beside Sb and At. In our tests it moved some heavy elements' by next to nothing, and Bi's in Bi₂Se₃ by over half.", "The remaining notes are on the crystal's structure and ground state.", "Nearly all the compounds of At from which the hull is built are copies of like elements' compounds, so a missing competing phase is likelier than usual.", "Spin–orbit coupling, left out unless a result names it, is strong in At. In our r²SCAN tests it raised four astatides' formation energies by 0.2 eV per At atom, lowered KAtF₄'s by as much, and narrowed the astatides' gaps by up to 0.9 eV.", "The ground state's two gaps alone don't show whether spin–orbit coupling has inverted the bands.", "With spin–orbit coupling a gap in r²SCAN+rVV10 is usually too narrow, unless the bands are inverted, so it needn't be nearer the real one than the gap without."], "caution": "The crystal's structure or ground state is in some doubt; see the notes after the results.", "values": {"sites": {"Sb": {"isomer_shift_mm_per_s": 3.99, "quadrupole_coupling_mm_per_s": -5.05, "Vzz_1e21_V_per_m2": 11.5, "asymmetry": 0.38, "Vzz_axis": "towards a neighbouring Cl"}}}, "structure": {"cell": {"a": 7.101, "b": 7.053, "c": 7.784, "alpha": 86.91, "beta": 97.64, "gamma": 96.15}, "sites": [["Sb", "1a", 0, 0, 0], ["At", "1g", 0, 0.5, 0.5], ["At", "2i", 0.3477, 0.7332, 0.6878], ["Cl", "2i", 0.1156, 0.0373, 0.2957], ["Cl", "2i", 0.1773, 0.7162, 1.0008], ["Cl", "2i", 0.2703, 0.2013, 0.924], ["Cl", "2i", 0.4891, 0.2498, 0.574]], "relaxed_in": "r²SCAN+rVV10", "starting_structure": "a guess, made by putting other elements into another crystal's structure, with its cell estimated from like compounds, by learned potentials and a fit to DFT's volumes"}, "ground_state": {"method": "r²SCAN+rVV10", "program": "dft", "energy_above_hull_meV_per_atom": 5, "magnetic_order": "none"}, "notes_on_the_results": {"notes": ["By Löwdin's projections, Sb's valence shell holds 1.30 s and 2.16 p electrons, of which the p orbital along the axis of Vzz holds 0.71 electrons, and the two across it 0.72 each on average. These counts move charge from anions to cations, so they compare only between sites with like neighbours, and to about 0.03 electron. In our tests an imbalance of under 0.2 electron followed the gradient poorly. In a few test crystals an s electron was worth about −19 mm/s of shift, and a p electron +1.", "The remaining notes are on the crystal's structure and ground state.", "At its size, the gap in r²SCAN+rVV10 is typically 20 to 40% too narrow, by our tests, and can be under half the real one."]}, "run_times": {"this_property": ["r²SCAN+rVV10 single point with electric field gradients (12 atoms, 120 k-points): 8 s on 16 vCPUs (AMD EPYC).", "r²SCAN+rVV10 single point (12 atoms, 120 k-points): 11 s on 16 vCPUs (AMD EPYC).", "Together these used 5.1 vCPU-minutes."]}}